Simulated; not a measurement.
{"formula": "BaSi7P10", "space_group": "P1", "property": "surface energy and band edges", "of": {"face": "(0 1 2)", "terminations": ["2 Si (out of 7 Si), with BaP5 (out of BaP10) at 0.70 Å and 7 Si at 2.95 Å beneath it as cut", "5 P (out of BaP10), with 5 Si (out of 7 Si) at 0.85 Å and BaP10 at 3.04 Å beneath it as cut"]}, "method": {"name": "r²SCAN on a slab", "program": "dft"}, "notes": ["The cut isn't flat, but goes round some atoms.", "The cut breaks 7.2 Ba–P (3.44 to 3.76 Å) and 4.8 Si–P (2.19 to 2.30 Å) bonds per nm², for the two new faces together.", "The slab's two sides differ, so its energy and stress are their means, and any pair of numbers is in the order of the terminations.", "The slab is bare and stoichiometric. A learned potential (PET-OMat) chose its cut."], "caution": "Some of these results are doubtful; see the notes after them.", "structure": {"cell": {"a": 6.218, "b": 8.157, "c": 8.203, "alpha": 106.8, "beta": 98.75, "gamma": 105.32}, "sites": [["Ba", "1a", -0.002, 0.0011, 0.0004], ["Si", "1a", 0.0407, 0.825, 0.4482], ["Si", "1a", 0.2354, 0.586, 0.0878], ["Si", "1a", 0.4145, 0.2986, 0.7394], ["Si", "1a", 0.4861, 0.6427, 0.5236], ["Si", "1a", 0.5692, 0.0114, 0.3634], ["Si", "1a", 0.6651, 0.3833, 0.1722], ["Si", "1a", 0.9463, 0.4645, 0.6196], ["P", "1a", 0.1008, 0.3566, 0.8182], ["P", "1a", 0.2087, 0.7265, 0.6459], ["P", "1a", 0.2784, 0.092, 0.4575], ["P", "1a", 0.3527, 0.4327, 0.2535], ["P", "1a", 0.4493, 0.8453, 0.0837], ["P", "1a", 0.5436, 0.1678, 0.9136], ["P", "1a", 0.6659, 0.554, 0.7262], ["P", "1a", 0.7554, 0.9069, 0.5576], ["P", "1a", 0.8352, 0.255, 0.3486], ["P", "1a", 0.9178, 0.6393, 0.1659]], "relaxed_in": "r²SCAN", "starting_structure": "a calculated one from the Open Quantum Materials Database", "slab": {"atoms": 108, "thickness_A": 17.9, "surface_cell": {"a": 6.22, "b": 20.27, "gamma": 98.7}}}, "values": {"mean_surface_energy_J_per_m2": null, "ionisation_energy_eV": null, "electron_affinity_eV": null}, "ground_state": {"method": "r²SCAN", "program": "dft", "energy_above_hull_meV_per_atom": 0, "magnetic_order": "none"}, "notes_on_the_results": {"notes": ["As cut, the slab has an electric field inside, from a polar cut or from charge that passes between its sides, and it wasn't relaxed. Another termination of this face needn't have one. Such a field tilts a slab's levels, and makes its energy depend on its thickness. So its figures are unreliable, and none is given as a value.", "The remaining notes are on the crystal's structure and ground state.", "At its size, the gap in r²SCAN is typically 20 to 40% too narrow, by our tests, and can be under half the real one."], "on_the_method": {"known_error": "None applies, since it gives no value."}}, "run_times": {"this_property": ["The learned potential PET-OMat, first guess at the structure, which DFT may not use (18 atoms): 11 s on 4 vCPUs (AMD EPYC).", "The learned potential PET-OMat, screening and relaxations of candidate slabs, 6 runs (at most 128 atoms): from 70 s (1 face) to 10 min (20 faces) on 16 vCPUs, summing to 18 min.", "r²SCAN single point, 51 runs: from 8 s (18 atoms, 54 k-points) to 6.8 min (108 atoms, 36 k-points, cell with vacuum) on 16 vCPUs (AMD EPYC), summing to 94 min.", "r²SCAN single point (18 atoms, 36 k-points): 25 s on 4 vCPUs (AMD EPYC).", "r²SCAN relaxation in a fixed cell, 8 runs (cell with vacuum): from 31 s (36 atoms, 6 k-points, 7 steps) to 3.6 min (108 atoms, 15 k-points, 7 steps) on 16 vCPUs (AMD EPYC), summing to 14 min.", "HSE06 single point with band energies (18 atoms, 45 k-points, bands at 5 k-points): 38 s on 32 vCPUs (AMD EPYC).", "r²SCAN single point with band energies, 2 runs: 8 s (18 atoms, 45 k-points, bands at 1 k-point) and 50 s (54 atoms, 15 k-points, bands at 17 k-points, cell with vacuum) on 16 vCPUs (AMD EPYC).", "r²SCAN single point with band energies (18 atoms, 36 k-points, bands at 1 k-point): 26 s on 4 vCPUs (AMD EPYC).", "HSE06 single point, 2 runs (6 k-points, cell with vacuum): 4.0 min (36 atoms) and 36 min (72 atoms) on 16 vCPUs (AMD EPYC).", "HSE06 single point (72 atoms, 8 k-points, cell with vacuum): 43 min on 32 vCPUs (AMD EPYC).", "Together these used 68 vCPU-hours.", "These runs were for 11 cuts of its faces together."]}}